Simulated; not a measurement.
{"title": "HF splitting its H–F bond, from starts over Hf and O, on hydroxylated monoclinic HfO₂(-111), with 2.3 terminal OH and 2.3 bridging OH per nm²", "sort": "an etchant's dissociation", "process": "chemical etching, by neutral molecules or atoms in a vacuum, with no ions, light or solvent", "equation": "the surface + HF(g) → F (on 1 Hf) + H (on 1 O), with the surface's H120–O123 formed, and O117–H120 parted", "notation": "A star marks an atom that is bound to the rest of the solid, a dot a dangling bond, and (g) one molecule or atom in the gas.", "surface": "hydroxylated monoclinic HfO₂(-111), with 2.3 terminal OH and 2.3 bridging OH per nm².", "molecules": ["HF, hydrogen fluoride"], "series": [{"series": "A molecule parts over two of the surface's atoms (the proton's relay: none; the surface: hydroxylated monoclinic HfO₂(-111), with 2.3 terminal OH and 2.3 bridging OH per nm²; the atoms to which its halves are drawn: Hf and O)", "what_changes": "the etchant", "here": "HF"}, {"series": "A molecule parts over two of the surface's atoms (the etchant: HF; the proton's relay: none; the atoms to which its halves are drawn: a cation and O)", "what_changes": "the surface and its site", "here": "hydroxylated monoclinic HfO₂(-111), with 2.3 terminal OH and 2.3 bridging OH per nm²; Hf and O"}], "method": {"slab": "The slab was cut from the bulk crystal, with 3 trilayers, of which the lowest is held. Water was split on it, at places that were sought with the learned potential PET-MAD and ranked in r²SCAN+rVV10. Its back has the same ending, which is held too. For this record DFT relaxed all but the 45 held atoms of the slab's 126 (Hf₃₆H₁₂O₇₈), in a periodic cell of 11.87 by 12.09 Å at 114° (1.31 nm²) that is 25 Å high.", "dft": "Plane-wave PAW DFT, with a cutoff of 570 eV (around which the plane waves fade out), the Γ point alone, Gaussian smearing of 0.01 eV and a dipole correction. Each gas is one molecule in a box, at the same cutoff. Structures were converged on r²SCAN+rVV10's own forces, to 0.03 eV/Å unless a doubt says otherwise, by our optimiser, in which a learned potential only chooses the next point. Each energy is then a single point with a search for lower electronic states, magnetic ones included. The values in HSE06-D3(BJ), rev-vdW-DF2, RPBE and ωB97M-V are such single points on r²SCAN+rVV10's structures, and not those methods' own minima or saddles. RPBE has no dispersion term, so can put a state that dispersion binds, as it does a large adsorbed molecule, far too high.", "search": "Paths were searched with the potential PET-MAD (PET-MAD-S 1.6, learned from r²SCAN without spin), with D3(BJ) added. From 8 choices of reacting atoms it relaxed 128 poses with the bonds half made, tried to climb from 11 of them to saddles, and drove the bonds from 16 other starts, and found 16 paths, repeats included. The choices were of these sorts: over two bonded atoms; over two atoms that aren't bonded. One of the lowest paths was then tried in DFT. A lower path, or another reaction altogether, may exist. Any barrier between the gas and the path's start wasn't searched for in DFT. Beside those counts, a second search from 31 new starts, with another learned potential, offered DFT two further paths.", "zero_point_terms": "They are harmonic, from the vibrations of 13 atoms at and around the reacting bonds, with all the others held."}, "known_errors": ["This sort of step hasn't been checked against measurements. Where 17 saddles from the same search were set against experiments, mostly for small molecules on silicon and metals, r²SCAN+rVV10's energy from the gas was off by 0.38 eV on average (70% of their mean size), and too low in 16.", "In a random 44 steps with a whole barrier, a harder search from another seed moved that by a mean 0.04 eV (3%), and lowered no highest saddle by over 0.05 eV, but in two it found only a barrier 0.3 or 0.5 eV (5 or 48%) higher. Of eight with a partial or stray path, it lowered one by 1.05 eV (75% of those barriers' mean). Of 11 with no barrier, it gave a saddle in one. ", "Energies are electronic ones, extrapolated to no smearing, with no zero-point, thermal or entropy terms and no spin–orbit coupling. They hold for this slab and coverage, and the slab's size wasn't varied for this case."], "doubts": ["A terminal OH can lean over to bridge two Hf at almost no change of energy, so an adsorbate can move it. On the like face of ZrO₂ every OH is bridging.", "Some of these results are doubtful; see the notes after them."], "reacting_bonds": {"mechanism_searched": "The molecule's F is drawn towards Hf, but may end elsewhere. Its H is drawn towards O, but may end elsewhere.", "site_and_mechanism": "over two bonded atoms", "bonds_to_break": ["F127–H128"], "pairs_that_the_search_drew_together": ["Hf106–F127", "O111–H128"]}, "outcome": "No barrier was found along this path. DFT followed it downhill to the reacted state. It starts 0.15 eV below the reactants apart, with the gas's nearest atom 2.3 Å from one of the surface's.", "values": [{"quantity": "barrier from the path's start to its end", "definition": "No saddle was found, in r²SCAN+rVV10. The other methods didn't test that.", "eV": {"r²SCAN+rVV10": 0.0}}, {"quantity": "reaction energy", "definition": "The energy of the path's end less that of the reactants apart. It's negative where the step releases energy. The product is the minimum in which this path ends, and may not be the lowest.", "eV": {"r²SCAN+rVV10": -1.79, "HSE06-D3(BJ)": -1.64, "rev-vdW-DF2": -1.57, "RPBE": -1.17, "ωB97M-V": -1.69}, "agreement": "The slab's 4 methods with dispersion agree on the sign, and span 0.22 eV, or 12% of r²SCAN+rVV10's value. RPBE, without dispersion, has the same sign as r²SCAN+rVV10.", "zero_point_term_to_add_eV": {"r²SCAN+rVV10": 0.13}}], "states": {"about": "All of these are r²SCAN+rVV10's, unless a key names another method. An atom's number is its place in the cell, and a bonded neighbour is any atom within about 1.3 times the sum of the covalent radii, which at a saddle can be a mere contact. Energies count from the surface before the step, with any arriving gas far away. Stiff vibrations are the harmonic ones above 1300 cm⁻¹, of the atoms around the reacting bonds alone. A slab's gap and edges are those of the whole thin slab at its k-points, surface states and underside included, so they aren't the material's own. Where a molecule has no bound empty level, its LUMO is a state of its box. The dipole is the whole cell's, and is positive where its positive end is on top.", "in_order": [{"state": "the surface before the step", "is": "a minimum", "stiff_vibrations_per_cm": [3169], "bonded_neighbours_Å": {"Hf106": "O84 1.99, O94 2.05, O117 2.12, O86 2.13, O111 2.15, O112 2.23", "O111": "Hf106 2.15, Hf101 2.16, Hf98 2.19"}, "bader_charges_e": {"Hf106": 2.72, "O111": -1.38}, "gap_eV": {"r²SCAN+rVV10": 4.86, "HSE06-D3(BJ)": 5.98}, "band_edges_from_the_vacuum_eV": {"r²SCAN+rVV10": {"highest_filled": -7.01, "lowest_empty": -2.15}, "HSE06-D3(BJ)": {"highest_filled": -7.74, "lowest_empty": -1.76}}, "dipole_e_Å": 0.01}, {"state": "the arriving gas", "is": "a molecule of HF", "lengths_Å": {"F127–H128": 0.92}, "stiff_vibrations_per_cm": [4095], "bonded_neighbours_Å": {"F127": "H128 0.92", "H128": "F127 0.92"}, "bader_charges_e": {"F127": -0.72, "H128": 0.72}, "homo_lumo_gap_eV": {"r²SCAN+rVV10": 9.73, "HSE06-D3(BJ)": 10.74}}, {"state": "the path's start", "is": "no minimum, but the point from which DFT's free relaxation began, as the potential's search placed it", "energy_eV": -0.15, "lengths_Å": {"F127–H128": 0.92, "Hf106–F127": 4.39, "O111–H128": 3.76}}, {"state": "the path's end", "is": "a minimum", "energy_eV": -1.79, "lengths_Å": {"F127–H128": 2.4, "Hf106–F127": 1.95, "O111–H128": 3.02}, "stiff_vibrations_per_cm": [1382, 3010, 3801], "bonded_neighbours_Å": {"Hf106": "F127 1.95, O94 2.09, O86 2.14, O84 2.15, O111 2.21, O112 2.22, O117 2.26", "O111": "Hf101 2.06, Hf98 2.15, Hf106 2.21", "F127": "Hf106 1.95", "H128": "O117 0.96"}, "bader_charges_e": {"Hf106": 2.77, "O111": -1.35, "F127": -0.74, "H128": 0.6, "sum over the atoms from the gas": -0.15}, "gap_eV": {"r²SCAN+rVV10": 4.71, "HSE06-D3(BJ)": 5.85}, "dipole_e_Å": 0.0, "other_bonds_since_the_reactants": "O117–H128 and H120–O123 formed, and O117–H120 parted"}]}, "structures": {"about": "Positions in Å of the reacting groups and the atoms that hold them, with the vacuum along +z. The minima and saddles are r²SCAN+rVV10's. The slab is periodic in its plane, so two bonded atoms may be printed a cell apart.", "the path's start": "O84 -0.28 2.53 13.58; O86 -3.07 3.52 13.93; O94 -0.01 5.07 14.74; Hf98 -4.28 1.93 14.83; Hf101 -1.77 -0.46 14.82; Hf106 -1.26 3.47 15.03; O111 -2.20 1.57 15.41; O112 -2.34 5.34 15.57; O117 0.41 2.72 16.11; F127 -2.66 2.52 19.08; H128 -1.74 2.46 19.03", "the path's end": "O84 -0.24 2.55 13.64; O86 -3.07 3.55 13.97; O94 0.01 5.07 14.88; Hf98 -4.26 1.92 14.80; Hf101 -1.78 -0.48 14.79; Hf106 -1.33 3.51 15.22; O111 -2.21 1.48 15.26; O112 -2.37 5.45 15.52; O117 0.55 2.67 16.15; F127 -1.79 3.36 17.11; H128 0.26 2.12 16.88"}, "notes_on_the_results": {"doubts": ["By the path's end, O117–H120 parted too. The search didn't ask for that, and the energies include it."]}, "run_times": ["search for the step's paths with the learned potential PET-MAD and D3(BJ) (128 atoms): 1,324 s on 16 vCPUs (AMD EPYC).", "starts for a second search with the learned potential PET-MAD and D3(BJ) (128 atoms): 345 s on 8 vCPUs (AMD EPYC).", "searches for saddles and their ends with a learned potential, and not DFT (128 atoms): 16 s on one shared H100.", "single points on a second search's paths with the learned potential PET-MAD and D3(BJ) (128 atoms): 202 s on 4 vCPUs (AMD EPYC).", "r²SCAN+rVV10 relaxation, with the learned potential PET-MAD choosing the steps, 5 runs (126 to 128 atoms): 45 to 233 s each on 16 vCPUs (AMD EPYC, Intel Xeon).", "r²SCAN+rVV10 single point, with a search for lower electronic states, 7 runs (126 to 128 atoms): 97 to 252 s each on 16 vCPUs (AMD EPYC, Intel Xeon).", "r²SCAN+rVV10 relaxation of a molecule in the DFT code, with the learned potential PET-MAD choosing the steps (2 atoms): 11 s on 8 vCPUs (AMD EPYC).", "r²SCAN+rVV10 single point of a molecule in the DFT code, with a search for lower electronic states (2 atoms): 17 s on 8 vCPUs (AMD EPYC).", "r²SCAN+rVV10 search for saddles and their ends in the DFT code, with the learned potential PET-MAD choosing the steps (128 atoms): 416 s on 16 vCPUs (AMD EPYC).", "search for the lowest product with the learned potential PET-MAD and D3(BJ) (128 atoms): 388 s on 16 vCPUs (AMD EPYC).", "rev-vdW-DF2 single point, with a search for lower electronic states, 3 runs (126 to 128 atoms): 61 to 85 s each on 16 vCPUs (AMD EPYC).", "RPBE single point, with a search for lower electronic states, 3 runs (126 to 128 atoms): 47 to 60 s each on 16 vCPUs (AMD EPYC).", "HSE06-D3(BJ) single point, with a search for lower electronic states (128 atoms): 506 s on 16 vCPUs (AMD EPYC).", "ωB97M-V single point, with a search for lower electronic states (128 atoms): 2,186 s on 16 vCPUs (Intel Xeon).", "rev-vdW-DF2 single point of a molecule in the DFT code, with a search for lower electronic states (2 atoms): 9 s on 8 vCPUs (AMD EPYC).", "RPBE single point of a molecule in the DFT code, with a search for lower electronic states (2 atoms): 6 s on 8 vCPUs (AMD EPYC).", "HSE06-D3(BJ) single point of a molecule in the DFT code, with a search for lower electronic states (2 atoms): 12 s on 8 vCPUs (AMD EPYC).", "ωB97M-V single point of a molecule in the DFT code, with a search for lower electronic states (2 atoms): 30 s on 8 vCPUs (AMD EPYC).", "HSE06-D3(BJ) single point, with a search for lower electronic states, 2 runs (126 to 128 atoms): 21 to 22 s each on one H100.", "ωB97M-V single point, with a search for lower electronic states (126 atoms): 57 s on one H200.", "ωB97M-V single point, with a search for lower electronic states (128 atoms): 55 s on one H100.", "r²SCAN+rVV10 force constants by finite differences in the DFT code, 2 runs (126 to 128 atoms): 1,417 to 1,573 s each on 16 vCPUs (AMD EPYC 9755).", "r²SCAN+rVV10 force constants by finite differences in the DFT code (2 atoms): 25 s on 8 vCPUs (AMD EPYC)."]}